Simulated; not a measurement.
{"formula": "HgCdO2", "space_group": "R-3m", "property": "surface energy and band edges", "of": {"face": "(1 1 -2 0)", "termination": "HgCdO2, with HgCdO2 at 1.75 Å beneath it as cut"}, "method": {"name": "r²SCAN on a slab, with HSE06 for the band edges that are marked so", "program": "dft", "known_error": "In our tests on ten faces, ionisation energies were on average 0.4 eV off in HSE06 and 0.8 in r²SCAN, and up to 1.1 and 1.7 too low (MgO), and seven faces' affinities 0.3 and 0.4 eV off on average, and up to 0.9 and 1.2; the surface energy is untested."}, "notes": ["The cut breaks 10.6 Cd–O (2.31 Å) bonds per nm², for the two new faces together.", "The slab is bare and stoichiometric. A learned potential (PET-OMat) chose its cut and starting positions, from which r²SCAN relaxed it, with its middle held. A reconstruction may have been missed.", "The values leave out spin–orbit coupling.", "The remaining notes are on the crystal's structure and ground state.", "The gap of an oxide of Zn, Cd, In or tetravalent Sn in r²SCAN is often half the real one."], "values": {"surface_energy_J_per_m2": 0.58, "ionisation_energy_eV": 5.35, "electron_affinity_eV": 4.44, "ionisation_energy_hse06_eV": 5.97, "electron_affinity_hse06_eV": 4.05, "gap_at_face_eV": 0.91, "tensile_surface_stress_averaged_over_directions_N_per_m": 0.4, "outer_atoms_move_out_from_slab_middle_A": {"O": -0.01, "Cd": -0.19, "Hg": -0.01}}, "structure": {"cell": {"a": 3.49, "c": 18.682}, "sites": [["Hg", "3a", 0, 0, 0], ["Cd", "3b", 0, 0, 0.5], ["O", "6c", 0, 0, 0.1057]], "relaxed_in": "r²SCAN", "starting_structure": "a calculated one from the Materials Project", "slab": {"atoms": 40, "thickness_A": 17.4, "surface_cell": {"a": 6.04, "b": 6.55, "gamma": 72.1}}}, "ground_state": {"method": "r²SCAN", "program": "dft", "energy_above_hull_meV_per_atom": 0, "magnetic_order": "none"}, "run_times": {"this_property": ["The learned potential PET-OMat, first guess at the structure, which DFT may not use (4 atoms): 10 s on 4 vCPUs (AMD EPYC).", "The learned potential PET-OMat, screening and relaxations of candidate slabs, 3 runs (at most 128 atoms): from 47 s (1 face) to 3.3 min (12 faces) on 16 vCPUs (AMD EPYC), summing to 5.2 min.", "r²SCAN relaxation in a fixed cell, 6 runs (cell with vacuum): from 14 s (24 atoms, 21 k-points, 4 steps) to 26 s (40 atoms, 16 k-points, 2 steps) on 16 vCPUs (AMD EPYC), summing to 1.9 min.", "r²SCAN single point, 6 runs (cell with vacuum): from 12 s (20 atoms, 45 k-points) to 29 s (40 atoms, 25 k-points) on 16 vCPUs (AMD EPYC), summing to 1.8 min.", "r²SCAN single point, 6 runs: from 9 s (4 atoms, 500 k-points) to 23 s (24 atoms, 15 k-points, cell with vacuum) on 4 vCPUs (AMD EPYC), summing to 97 s.", "r²SCAN single point with band energies, 3 runs (cell with vacuum): from 23 s (28 atoms, 45 k-points, bands at 28 k-points) to 53 s (40 atoms, 25 k-points, bands at 20 k-points) on 16 vCPUs (AMD EPYC), summing to 1.8 min.", "r²SCAN single point with band energies, 2 runs (4 atoms, bands at 1 k-point): 5 s (256 k-points) and 6 s (432 k-points) on 4 vCPUs (AMD EPYC).", "HSE06 single point (4 atoms, 256 k-points): 8 s on 16 vCPUs (AMD EPYC).", "HSE06 single point, 3 runs (cell with vacuum): from 32 s (20 atoms, 15 k-points) to 48 s (24 atoms, 15 k-points) on 16 vCPUs (AMD EPYC), summing to 2.0 min.", "Together these used 3.6 vCPU-hours.", "These runs were for 3 cuts of its faces together."]}}